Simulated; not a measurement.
{"material": "amorphous Si₆₁K₃₀Na₉ oxide", "nominal_atomic_percent": {"K": 12.42, "Na": 3.73, "O": 58.59, "Si": 25.26}, "how_its_cells_were_made": "The learned potential PET-MAD-S 1.6 cooled 6 melts of about 99 atoms (starting temperature 3700 to 4200 K) at 80 to 93 K/ps, with its pressure corrected to DFT's, to 45% of their starting temperature, and then to 300 K in a few ps. VASP, in r²SCAN+rVV10 without spin, then relaxed each glass's atoms and volume at 0 K. Springs kept the hot anions from pairing. So fast a quench leaves more disorder than a real glass has, and the composition may really crystallise or unmix.", "cell": "Number 4 of 6. One cell's values scatter about the glass's.", "atoms_in_the_cell": {"K": 12, "Na": 4, "O": 58, "Si": 25}, "structure": {"method": "A learned potential's quench, last relaxed in r²SCAN+rVV10 by our DFT code.", "cubic_cell_side_angstrom": 11.737, "positions_angstrom": {"K": [[3.63, 2.66, 5.92], [2.43, 11.19, 8.16], [4.04, 0.61, 11.41], [10.21, 7.57, 9.92], [7.67, 10.8, 9.92], [7.08, 0.62, 3.22], [8.69, 3.8, 8.74], [4.67, 4.1, 2.33], [9.4, 1.81, 5.72], [8.08, 2.58, 0.27], [5.89, 8.6, 2.02], [10.26, 9.72, 4.96]], "Na": [[5.6, 5.35, 8.12], [8.06, 5.83, 3.65], [10.02, 5.08, 5.55], [7.47, 6.52, 10.88]], "O": [[11.03, 3.48, 4.06], [1.5, 7.54, 9.49], [2.34, 5.64, 1.27], [10.18, 6.53, 3.9], [4.22, 3.59, 9.3], [2.85, 0.12, 5.08], [1.75, 3.55, 8.22], [0.47, 11.53, 3.77], [11.43, 11.36, 1.2], [5.98, 7.27, 6.9], [5.57, 11.38, 5.39], [10.85, 3.66, 7.25], [7.61, 7.91, 8.96], [10.03, 9.62, 11.59], [1.83, 10.03, 2.13], [4.1, 10.09, 3.61], [9.49, 0.59, 11.24], [9.76, 4.16, 1.74], [10.54, 6.56, 1.14], [8.81, 10.67, 1.6], [6.3, 2.06, 9.47], [0.53, 5.84, 7.75], [1.98, 7.91, 7.0], [3.88, 7.11, 5.36], [3.79, 9.65, 6.22], [3.22, 7.9, 2.3], [3.99, 7.62, 10.83], [5.28, 2.9, 0.03], [4.41, 1.05, 7.81], [0.86, 1.74, 5.42], [6.2, 2.98, 7.02], [0.59, 10.99, 6.36], [5.14, 8.92, 8.8], [6.5, 4.65, 10.05], [2.95, 9.67, 10.25], [6.25, 7.0, 4.14], [1.98, 0.82, 1.86], [0.11, 4.58, 0.16], [6.92, 9.7, 7.06], [1.55, 7.93, 0.24], [3.11, 5.78, 8.26], [10.26, 8.71, 2.41], [1.85, 3.08, 3.4], [9.18, 1.89, 2.93], [5.44, 10.01, 11.29], [0.73, 7.22, 2.68], [8.06, 8.01, 0.91], [5.39, 5.04, 5.79], [2.03, 8.81, 4.52], [2.22, 3.13, 0.77], [7.96, 4.28, 5.49], [5.88, 2.88, 4.33], [9.4, 5.1, 10.97], [1.22, 4.27, 5.74], [8.21, 11.26, 5.32], [2.27, 4.85, 10.5], [11.62, 2.34, 1.84], [7.02, 0.52, 7.48]], "Si": [[6.46, 3.74, 5.53], [1.92, 7.16, 1.62], [5.87, 1.62, 7.93], [0.91, 11.35, 2.22], [2.94, 8.32, 5.79], [9.17, 9.07, 1.2], [1.47, 2.35, 1.97], [1.69, 4.57, 0.22], [10.32, 5.09, 0.5], [5.47, 6.64, 5.45], [0.56, 4.24, 7.28], [6.49, 8.42, 7.96], [6.99, 11.12, 6.29], [4.6, 9.13, 10.32], [1.81, 6.77, 8.1], [2.86, 4.37, 9.09], [10.81, 7.18, 2.63], [9.96, 11.2, 0.48], [0.77, 3.16, 4.65], [2.79, 9.23, 3.15], [2.44, 8.16, 10.66], [4.11, 10.81, 5.12], [5.6, 3.37, 10.28], [1.17, 0.13, 5.23], [10.3, 2.91, 2.65]]}}, "density": {"method": "The volume that VASP's r²SCAN+rVV10 gave after the learned potential's quench.", "known_error": "It was 4% from the measured density (root mean square) in 45 oxide glasses and dense films.", "g_per_cm3": 2.25}, "thermal_conductivity": {"method": "Calculated by the harmonic theory of Allen and Feldman, in r²SCAN+rVV10 without spin, by our plane-wave PAW DFT code. That relaxed the cell's atoms again at its volume, to 0.003 eV/Å, and found its force constants by perturbation theory, at 500 eV and Γ. They were interpolated to 4×4×4 wavevectors, with the long-ranged forces of the Born charges. A mode's diffusivity sums its couplings to the others by the heat flux, and we gave that sum's delta function a Gaussian's standard deviation of 1.2 meV, which is four spacings of the lower half of the modes. The modes have Bose–Einstein statistics, and the structure is frozen at every temperature. Anharmonicity, the long free paths of sound waves, any electrons' heat and a film's interfaces are left out.", "known_error": "It usually reads low, and it failed its check on films. For about 55 bulk oxide glasses at room temperature, it gave a median 0.8 of the measured value, and 0.65 to 1.1 for eight in ten. About a quarter of those were measured as diffusivities, which we multiplied by our own heat capacities. For 19 oxide and nitride films the median was 0.8 too, but that range was 0.5 to 1.6, and it predicted the changes between one laboratory's films no better than assuming none. In–Zn and In–Ga–Zn oxides read 0.45 to 0.75, and no oxide of Hf or Zr could be checked. Other temperatures are nearly unchecked, and the cold values can be much lower still, as Si₃N₄'s was at 100 K.", "at_300_k_w_per_m_k": 0.566, "along_x_y_and_z_at_300_k_w_per_m_k": [0.413, 0.7, 0.586], "by_temperature_w_per_m_k": {"100 K": 0.335, "150 K": 0.428, "200 K": 0.489, "250 K": 0.533, "300 K": 0.566, "400 K": 0.612, "500 K": 0.642, "600 K": 0.662}}, "dielectric_response": {"method": "Perturbation theory in r²SCAN+rVV10 by our DFT code, on a shifted 2×2×2 mesh, with the ions' part from the harmonic modes at Γ. One soft mode can dominate that part in a cell.", "known_error": "These weren't themselves checked against measurements. In 356 oxide cells both constants were a median 2% above those of a method in VASP, whose static constant erred by about 25% against measured oxides. That one was 1.6 to 1.8 times too high for five of nine films with much La or Zr, and only 0.4 to 0.6 of the four highest measured constants, those of Nb₂O₅, SrTa₂O₆, LaLuO₃ and a bismuth borate.", "electronic_dielectric_constant": 2.17, "static_dielectric_constant": 6.54, "mean_born_charges_e": {"K": 1.16, "Na": 1.04, "O": -1.58, "Si": 2.94}}, "run_times": ["r²SCAN+rVV10 relaxation, perturbation theory with a field and Allen–Feldman sums in our DFT code (99 atoms): 507 s on 16 vCPUs (AMD EPYC)."]}